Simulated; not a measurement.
{"formula": "Ce4IrBr5", "space_group": "C2/m", "property": "orbital make-up of the electronic states", "method": {"name": "r²SCAN+U (U = 1 eV on Ce), with Löwdin's projections of the states", "program": "dft", "known_error": "We haven't tested it with a U on an f shell, and without a U another choice of orbitals often changes a share by 10 to 60% of itself, and typically moves a centre by 0.1 eV, or by 0.3 for an early metal's d and 0.7 for a metal's p."}, "notes": ["The DFT code projects the states on free atoms' orbitals, made orthogonal by Löwdin's method, and our own script averages over energy, so counts and shares are approximate.", "A shell's centre is the mean energy of the middle 80% of its filled states, over all its element's atoms, and its marks are the means around their 10% and 90% points. Its count includes its share of the bonds, so a formally empty shell has one too.", "Energies are from the Fermi level, and states are counted down to −12 eV, or −17 for Ce 5d and Br 4p. A shell may have gaps between its marks, so its centre is a mean and needn't be a level. Weight in a distant band can pull a mark far out, and the centre too.", "The U lowers the filled states of the shell that it acts on and raises the empty ones, so these figures depend on its size.", "Densities of states are of both spins, and are converged to about 5%, except beside narrow peaks and in dips. Those at the Fermi level are averaged over about 0.1 eV, so beside a steep edge they take in its tail.", "The rest of the states lies in shells that aren't named, such as most elements' outer s, or in no orbital, as between the atoms. Most metals' empty p shells aren't projected on, so their neighbours' counts and shares take in part of that weight.", "The d shell of Ce is wide enough to take in part of the neighbours' states, so its weight in the filled states and at the Fermi level can be too high.", "These states are calculated without spin–orbit coupling, which would split Br 4p, Ce 4f and Ir 5d.", "The remaining notes are on the crystal's structure and ground state.", "r²SCAN+U can choose the wrong magnetic order, or give one to a crystal that really has none."], "caution": "The crystal's structure or ground state is in some doubt; see the notes after the results.", "values": {"filled_shells": {"Ce 5d": {"electrons_per_atom": 1.9, "centre_eV": -3.02, "lower_mark_eV": -5.9, "upper_mark_eV": -0.3}, "Ce 4f": {"electrons_per_atom": 1.2, "centre_eV": -1.44, "lower_mark_eV": -2.7, "upper_mark_eV": -1.0}, "Ir 5d": {"electrons_per_atom": 7.8, "centre_eV": -3.18, "lower_mark_eV": -3.7, "upper_mark_eV": -2.7}, "Br 4p": {"electrons_per_atom": 5.4, "centre_eV": -5.44, "lower_mark_eV": -6.2, "upper_mark_eV": -4.8}}, "states_at_the_fermi_level_per_eV_per_atom": 0.16, "mean_states_per_eV_per_atom_in_ranges_from_the_fermi_level": {"−1.5 to 0 eV": 0.4, "−0.3 to 0 eV": 0.27, "0 to 0.3 eV": 0.61, "0 to 1.5 eV": 2.33}, "shares_at_the_fermi_level_percent": {"Ce 5d": 71, "Ce 4f": 9, "Br 4p": 3, "Ir 5d": 1, "the rest": 15}, "states_at_the_fermi_level_per_eV_per_atom_of_its_element": {"Ce 5d": 0.28, "Ce 4f": 0.036, "Ir 5d": 0.023, "Br 4p": 0.01}}, "structure": {"cell": {"a": 18.79, "b": 4.333, "c": 8.787, "beta": 105.41}, "sites": [["Ce", "4i", 0.1484, 0, 0.0865], ["Ce", "4i", 0.4983, 0, 0.776], ["Ir", "2a", 0, 0, 0], ["Br", "2c", 0, 0, 0.5], ["Br", "4i", 0.3284, 0, 0.6621], ["Br", "4i", 0.3284, 0, 0.1517]], "relaxed_in": "r²SCAN+U (U = 1 eV on Ce)", "starting_structure": "a calculated one from the Open Quantum Materials Database"}, "ground_state": {"method": "r²SCAN+U", "program": "dft", "energy_above_hull_meV_per_atom": 5, "magnetic_order": "ferromagnetic", "kind_of_order_is_decided_in_this_method": false}, "notes_on_the_results": {"notes": ["Within 1.5 eV of the Fermi level the density of states, per eV and atom and averaged over about 0.1 eV, is highest (5.21) at +1.45 eV. Within 1.5 eV of the Fermi level it is lowest (0.16) at the Fermi level.", "The remaining notes are on the crystal's structure and ground state.", "The magnetic order is undecided, since the lowest states are too close to rank with confidence.", "The magnetic order is in doubt, since the runs that ranked the orders may have filled the orbitals differently.", "The electrons with a U may settle in several states, and this is the lowest that a search found in this cell.", "The crystal comes out as a metal with its U, which suits insulators: a U favours moments, and an order of charges or orbitals that would open a gap can be missed.", "The ground state leaves out spin–orbit coupling, which would change its few states at the Fermi level."]}, "run_times": {"this_property": ["r²SCAN+U single point with density of states (10 atoms, 405 k-points, 2,048-point k-mesh for the density of states, spin-polarised): 21 min on 32 vCPUs (Intel Xeon)."]}}